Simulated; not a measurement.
{"film": "Ir", "face": "Ir(111)", "precursor": "IrH(CO)4", "co_reactants": ["N2O"], "about": "A calculated cycle of thermal atomic layer deposition (ALD), in growth on one face of the film itself, so it says nothing of nucleation on another material. Its values are calculated, and use a measurement only where they say so. The precursor and the process may never have been tried, and volatility wasn't calculated. * marks an adsorbed species, (g) a gas and (s) a solid. Formulas show which atoms are joined, and no multiple bonds.", "caveat": "In rev-vdW-DF2's tests of this slab with Cl, CO and an adatom, a finer k-mesh than the energies' moved an energy of adsorption by up to 0.02 eV (1.0%), a wider cell (where the site was the same) by 0.05 eV (2.3%), and more held layers by 0.06 eV (2.9%), where the percentages are of those energies' mean size.", "series": ["Thermal ALD on Ir(111) with N2O, in which the metal's precursor changes", "Thermal ALD on Ir(111) from IrH(CO)4, in which the co-reactant changes", "Thermal ALD from IrH(CO)4 and N2O, in which the film or its face changes"], "conditions": "IrH(CO)4 at 10 Pa for 2 s, then N2O at 100 Pa for 10 s, each followed by 5 s in vacuum.", "method": {"slab": "The slab was cut from the crystal at rev-vdW-DF2's lattice (a = 3.859 Å), and is 11.1 Å thick, with its lowest 67% of atoms held.", "dft": "Plane-wave PAW DFT in our DFT code. Each adsorbed fragment and each step was calculated alone on a slab about 11 to 14 Å wide. Learned potentials proposed poses and paths, and rev-vdW-DF2 gave the structures and the adsorbates' harmonic vibrations. r²SCAN+rVV10, optB88-vdW and RPBE are single points on those. optB88-vdW is close kin to rev-vdW-DF2, so their agreement shows little. RPBE has no dispersion, and can leave a molecule unbound on those structures, which acts as a false barrier to its landing, so its kinetics means little for bulky precursors.", "network": "The steps were listed by rule: the loss of each ligand, the scissions of small fragments, chosen transfers of H and of ligands, and the ways to volatile products. A step outside that list may be faster. A metal complex or silane that any of our cycles doses is taken only in the pose in which it lands, even where a step makes it on the face. Some have a form that is lower by 0.2 to about 2 eV, so such a step can be far too slow. No step here joins C* to C2*, which can matter. ", "rates": "Harmonic transition-state theory, on the adsorbates' own modes less a saddle's lowest, with those under 50 cm⁻¹ raised to that, and ideal gases with their full entropy. There's no tunnelling, and equivalent paths count once. Diffusion and a molecule's landing in its adsorbed state are assumed to have no barrier. An atom joins or leaves a solid, with no barrier, as a bare adatom. On a flat face a lone one usually lies well above the solid, so the last ligand may leave more easily at a real step or island. A metal atom can also do so with one of the face's O, as at a kink, and in a further run with one halogen. Either can give etching, which may or may not be real. Where DFT's layers of a compound film's own elements, or of Al or Zn, gather into islands, atoms also pass straight between those and the solids, which can speed etching as well as growth, though a step's values are a lone adatom's. Other atoms first have to leave theirs.", "simulation": "Our own mean-field rate equations, with 15 sites a nm² and nothing fitted to measurements, ran from the clean face for up to 100 cycles. Residues can go on building up for thousands, so even a growth that isn't marked as still changing may later fall, or stop. By-products never return, one with a metal, Si or B but no C or H leaves no faster than its vapour pressure in that functional allows (where it isn't also a reactant, and the calculated solids and 100 Pa of O2 can make it up; RPBE's is often many powers of ten above the others', and can give false etching), and the face keeps its structure. In a cycle, residues stay on top and block the face, and a solid that their chemical potentials favour is only noted. The precursor was also run by itself, on the steps that all its cycles on this face share, and once more with its metal's carbides, nitrides, oxides and phosphides free to grow and one atomic layer of the film within reach. Any carbon of its own can also become graphite, with no barrier, in a third such run, and in no other. In those three its own O, and its N except on a nitride, are crowded as its other fragments are. No other solid has a surface of its own, so the model can miss the growth of an oxide that ends a real window. The cycles ended sooner only where they repeated exactly, or were very slow to integrate. Any others are marked as still changing if their deposit varied by over 5% plus 0.005 atoms a nm² in the last 30, unless they swing. A swing's mean can depend on the time steps. Bare foreign adatoms that are under 1e-20 a site name no solid, unless the face also holds islands of them, or bare carbon chains.", "crowding": "A fragment's binding weakens as in DFT's layers of it, or of one with the same two or more atoms other than H, and steeply beyond the densest, which a small cell can make too sharp for a large ligand. Any other, and NH3, is raised by the layer's spreading pressure times its van der Waals footprint, and if it's volatile by at most its binding. Any attraction in DFT's layers is left out, unless single atoms gather into islands. A gas with a calculated vapour pressure counts as volatile above 1e-4 Pa, a sharp switch that can itself start or stop the growth. Only this cycle's own layers lend their curves, so another cycle on this face may crowd the same fragment differently. A molecule that may lie on top of the layer takes almost no room, so one that evaporates slowly can pile up past a layer. A metal complex's saddle is raised as its reactants are, and any other by the mean of its two sides. There are no hydrogen bonds between unlike species, so NH3 and H2O are hindered too much. In 5678 of our rev-vdW-DF2 calculations of a fragment or a saddle in a layer of another, made after this rule was chosen, the mean rise was 0.52 eV, and 0.80 eV by this rule, whose mean error was 0.50 eV (77% of the rises' mean size). 40% of those layers were of O, CO, Cl or F, and 75% on pure metals. A full layer can jam, since a step's products need their whole size in it, which can give a false lack of growth. Growth can be very sensitive to those sizes: making one residue 7% smaller cut one cycle's a hundredfold, and giving fragments that differ only in H their own sizes, in place of one, moved some onsets by over 200 K, in several functionals alike. The model also assumes that H crowds only H, that bare metal atoms crowd only each other, that a co-reactant's own O, N, halogen, Si, B, Al or Zn species crowd only each other (but for O beside a halide or oxide precursor), and that all the rest crowd each other. In DFT's layers those groups do crowd each other. The assumption stands in for a real layer's defects and for reactions on top of it, so the groups' amounts can add up to more than a real face holds. One further run has a single group."}, "checks_against_measurements": ["This model missed our pass mark against published processes (70% of each outcome right, and temperatures within 50 K, better than guessing their median and 75% in order). So did an earlier version, whose cases guided its changes. It ran at its own doses, on flat faces, and is fitted to no case, but wasn't built blind to any. Growth counted, self-limited or not, at any temperature that the paper tried, unless one foreign solid stayed favoured. The figures are rev-vdW-DF2's. Its new cases are too few for a pass. Of 6 processes that grew the metal, it grew it in 3, but all of those are just old cases with one more dose. In 6 that grew an oxide or a nitride, it grew no metal, but nothing else either. For 7 precursors, its temperatures of decomposition were a mean 219 K from the published ones (42% of the absolute temperature; +162 K with its sign), or 120 K (23%; +40 K) if their carbon can become graphite, against 85 K for guessing their median. Many of the published ones are only upper bounds, and one is disputed. On the old cases, which are no test of the changes, it grew the metal in 19 of the 24 that did (RPBE in 4, and rev-vdW-DF2 in 2 if every adsorbate crowds every other), and wrongly in 3 of the 11 that didn't. It was off by 78 K (16%; +58 K) in 18 lowest reported temperatures of growth, against 47 K for guessing, and by 267 K (50%; +255 K) in 8 of decomposition, or 126 K (24%; +37 K) with graphite, against 86 K. Temperatures outside 50 to 650 °C count as those ends, and without graphite 9 of the 15 precursors didn't decompose below 650 °C. Most of the processes that grew the metal burn the ligands of Ru, Rh or Ir, and none confirms the model's growth from a chloride, or of a silicide or an aluminide.", "Against the tabulated enthalpies of 26 whole reactions of 12 precursors (halides, carbonyls and RuO₄), for each molecule of precursor, the mean absolute error was 1.57 eV (47% of the mean size) in rev-vdW-DF2, 1.59 (47%) in r²SCAN+rVV10, 1.94 (57%) in optB88-vdW and 1.76 (52%) in RPBE. Every one was too far uphill in every method, so the methods' spread doesn't show this error. VASP repeated three of them in all but RPBE, and was a further 0.05 to 0.36 eV uphill (2% to 13% of the error). In rev-vdW-DF2, 93 differences between them of over 0.3 eV (5.1 on average) were 15% off, and 95% had the right sign. So rev-vdW-DF2 missed our pass mark (0.5 eV and 15%). For 3 that burn two precursors' ligands, the mean absolute error was 5.53 eV (8.9% of the mean size) in rev-vdW-DF2, 4.46 (7.1%) in r²SCAN+rVV10, 5.67 (9.1%) in optB88-vdW and 4.88 (7.8%) in RPBE. So rev-vdW-DF2 missed our pass mark (the same).", "Against 15 barriers of small molecules on Ru, Rh, Ir and NiAl, derived from measurements (three are those of functionals that match molecular beams, one of them RPBE), the mean absolute error was 0.41 eV (46% of the mean size) in rev-vdW-DF2, 0.50 (55%) in r²SCAN+rVV10, 0.35 (39%) in optB88-vdW and 0.16 (18%) in RPBE. On average rev-vdW-DF2 put the 7 from the gas 0.56 eV (77%) too low, the 5 splittings on the surface 0.29 eV (31%) too low and the 3 recombinations 0.28 eV (22%) too high. In rev-vdW-DF2, 29 differences between them of over 0.2 eV (0.87 on average) were 58% off, and 86% had the right sign. So rev-vdW-DF2 missed our pass mark (0.2 eV and 25%, with differences under 50% off and 85% right in sign). RPBE met it. Trends between faces are barely tested. No measured case had a halogen, a precursor or a large ligand, or was on Mo or a silicide.", "Against 9 binding energies of H, O and small molecules on Ru, Rh and Ir, derived from measurements, the mean absolute error was 0.33 eV (29% of the mean size) in rev-vdW-DF2, 0.49 (43%) in r²SCAN+rVV10, 0.33 (29%) in optB88-vdW and 0.29 (25%) in RPBE. In rev-vdW-DF2, all of them were too strong. RPBE's error is mostly that of NH₃ and two alkanes, which it binds too weakly or not at all. In rev-vdW-DF2, 7 differences between them of over 0.2 eV (0.61 on average) were 25% off, and 100% had the right sign. So rev-vdW-DF2 missed our pass mark (0.2 eV and 25%, with differences under 50% off and 85% right in sign). Trends between faces are barely tested. No measured case had a halogen, a precursor or a large ligand, or was on Mo or a compound."], "this_network": {"fragments": 58, "steps": {"with a saddle": 100, "with no saddle on their lowest proposed path": 2, "with an estimated top": 3, "dropped, since a fragment of theirs falls apart by itself": 1, "left out for want of a value": 1}, "layers": 16, "left_out": ["CH3CH* + O* → CH3C* + OH*"]}, "how_steps_are_given": "Each functional's list is the reaction energy and the barrier (electronic, in eV), and log10 of the rate constant per second at 200, 300 and 400 °C. All are for the bare face, and count from reactants that lie apart, so crowding changes them. A rate is the constant times each reactant's coverage, and a landing's is for one site at its dose's pressure. The bonds and the prefactor are rev-vdW-DF2's, and the prefactor goes with the electronic barrier at 300 °C. The lists of fastest steps rank only scissions, chosen transfers and desorption, and not additions or most other reverse steps, which may be faster.", "cycle": {"simulation": "rev-vdW-DF2's at 75 °C", "outcome": "self-limited growth", "its last cycle's balance for each Ir atom, to two figures, without traces but with side reactions, which an endless supply of gas can make huge": "IrH(CO)4(g) + 3.6 N2O(g) → Ir(s) + 3.6 CO2(g) + 0.44 CO(g) + 0.42 H2(g) + 3.6 N2(g) + 0.079 H2O(g)", "route": "One closed route along that cycle's net flows, for one unit of Ir. Others run beside it, so its net reaction needn't be the balance. On balance this route takes up no N2O.", "net": {"reaction": "IrH(CO)4(g) → Ir(s) + 4 CO(g) + 1/2 H2(g)", "electronic energy, and free energy at 200, 300 and 400 °C with each gas at 1 bar, in eV": {"rev-vdW-DF2": [2.59, 0.12, -0.35, -0.81], "r²SCAN+rVV10": [2.79, 0.32, -0.15, -0.61], "optB88-vdW": [2.49, 0.02, -0.45, -0.91], "RPBE": [2.6, 0.12, -0.34, -0.81]}, "agreement": "The functionals agree on the sign at 300 °C, where they differ by up to 0.30 eV, or 93% of its mean size.", "by_other_methods": {"about": "Enthalpy at 298 K, partly from measurement. The gases and the solid's free atoms are in each method, in Gaussians, with rev-vdW-DF2's vibrations. The atoms condense by their elements' measured enthalpies of sublimation (CRC Handbook, 2000), and a compound forms from its elements in rev-vdW-DF2. It has no spin–orbit coupling, whose lowering of a heavy atom would put deposition further downhill. No rate or simulation uses it. Against the tabulated enthalpies of 12 reductions of gaseous halides and oxides by H₂, the mean absolute error was 0.46 eV (20% of the mean size) in ωB97M-V, 0.55 (23%) in ωB97M(2) and 0.35 (15%) in CCSD(T). So ωB97M-V missed our pass mark (0.5 eV and 15%). On the 26 reactions by which the slabs' methods were checked, the mean absolute error was 0.72 eV (21% of the mean size) in ωB97M-V, 0.85 (25%) in ωB97M(2) and 0.32 (9.4%) in CCSD(T). On the 3 that burn ligands, the mean absolute error was 1.68 eV (2.7% of the mean size) in ωB97M-V, 1.68 (2.7%) in ωB97M(2) and 0.32 (2.1%) in CCSD(T) (on the 1 that gave a value). No scored case had Rh or Ir.", "enthalpy_at_25_°C_eV": {"CCSD(T)": 1.64, "ωB97M-V": 1.5, "ωB97M(2)": 2.29}}}, "doses": [{"dose": "IrH(CO)4", "sum": "IrH(CO)4(g) → Ir(s) + 4 CO(g) + 1/2 H2(g)", "steps": [{"step": "IrH(CO)4(g) → IrH(CO)2* + 2 CO*", "note": "No minimum was found for IrH(CO)4*, whose pieces stand for it.", "rev-vdW-DF2": [-4.91, 0.0, 3.7, 3.6, 3.6], "r²SCAN+rVV10": [-5.63, 0.0, 3.7, 3.6, 3.6], "optB88-vdW": [-4.89, 0.0, 3.7, 3.6, 3.6], "RPBE": [-3.58, 0.0, 3.7, 3.6, 3.6]}, {"step": "IrH(CO)2* + CO* → IrH(CO)3*", "rev-vdW-DF2": [0.48, 0.5, 7.1, 8.0, 8.7], "r²SCAN+rVV10": [0.54, 0.56, 6.4, 7.5, 8.2], "optB88-vdW": [0.51, 0.51, 7.0, 8.0, 8.6], "RPBE": [0.57, 0.57, 6.4, 7.4, 8.2], "bonds_at_the_saddle": "Ir–C 2.43 Å", "log10_prefactor": 12.4}, {"step": "IrH(CO)3* → Ir(CO)3* + H*", "rev-vdW-DF2": [-0.15, 0.12, 12.3, 12.5, 12.7], "r²SCAN+rVV10": [-0.14, 0.14, 12.1, 12.3, 12.5], "optB88-vdW": [-0.17, 0.12, 12.3, 12.5, 12.6], "RPBE": [-0.15, 0.12, 12.3, 12.5, 12.7], "bonds_at_the_saddle": "Ir–H 2.63 Å", "log10_prefactor": 13.6}, {"step": "Ir(CO)3* → Ir(CO)2* + CO*", "rev-vdW-DF2": [-0.28, 0.08, 12.1, 12.2, 12.3], "r²SCAN+rVV10": [-0.33, 0.08, 12.0, 12.2, 12.3], "optB88-vdW": [-0.31, 0.05, 12.4, 12.5, 12.6], "RPBE": [-0.39, 0.05, 12.4, 12.5, 12.6], "bonds_at_the_saddle": "Ir–C 2.45 Å", "log10_prefactor": 12.9}, {"step": "Ir(CO)2* → Ir(CO)* + CO*", "rev-vdW-DF2": [-0.04, 0.29, 9.3, 9.8, 10.2], "r²SCAN+rVV10": [-0.11, 0.22, 10.0, 10.4, 10.7], "optB88-vdW": [-0.03, 0.3, 9.2, 9.7, 10.1], "RPBE": [0.04, 0.43, 7.8, 8.6, 9.2], "bonds_at_the_saddle": "Ir–C 2.98 Å", "log10_prefactor": 12.4}, {"step": "Ir(CO)* → Ir* + CO*", "rev-vdW-DF2": [0.11, 0.48, 7.4, 8.2, 8.8], "r²SCAN+rVV10": [0.08, 0.45, 7.6, 8.4, 9.0], "optB88-vdW": [0.12, 0.52, 6.9, 7.9, 8.5], "RPBE": [0.26, 0.73, 4.7, 6.0, 7.0], "bonds_at_the_saddle": "Ir–C 2.27 Å", "log10_prefactor": 12.4}, {"step": "CO* → CO(g)", "times": "4", "rev-vdW-DF2": [2.18, 2.18, -6.5, -2.7, 0.0], "r²SCAN+rVV10": [2.43, 2.43, -9.2, -4.8, -1.8], "optB88-vdW": [2.13, 2.13, -6.0, -2.3, 0.4], "RPBE": [1.8, 1.8, -2.5, 0.7, 2.9], "log10_prefactor": 16.5}, {"step": "2 H* → H2*", "times": "1/2", "rev-vdW-DF2": [0.96, 1.01, 4.0, 6.0, 7.3], "r²SCAN+rVV10": [1.18, 1.19, 2.2, 4.4, 6.0], "optB88-vdW": [0.88, 0.95, 4.7, 6.5, 7.8], "RPBE": [0.77, 0.93, 4.9, 6.7, 7.9], "bonds_at_the_saddle": "H–H 0.76 Å", "log10_prefactor": 14.9}, {"step": "H2* → H2(g)", "times": "1/2", "rev-vdW-DF2": [0.05, 0.05, 11.1, 11.0, 11.0], "r²SCAN+rVV10": [0.06, 0.06, 11.0, 10.9, 10.9], "optB88-vdW": [0.06, 0.06, 11.0, 10.9, 10.9], "RPBE": [-0.02, 0.0, 11.8, 11.6, 11.5], "log10_prefactor": 11.4}, {"step": "Ir* → Ir(s)", "reaction_energy_eV": {"rev-vdW-DF2": -1.83, "r²SCAN+rVV10": -1.93, "optB88-vdW": -1.73, "RPBE": -1.72}}]}]}, "competing_reactions": {"fastest_steps_of_each_reactant_and_ligand": {"N2O*": [{"step": "N2O* → N2* + O*", "rev-vdW-DF2": [-2.32, 0.03, 12.9, 12.9, 12.9], "r²SCAN+rVV10": [-2.5, 0.05, 12.7, 12.8, 12.8], "optB88-vdW": [-2.36, 0.02, 13.0, 13.0, 13.1], "RPBE": [-2.34, 0.04, 12.8, 12.9, 12.9], "bonds_at_the_saddle": "N–O 1.50 Å", "log10_prefactor": 13.2}, {"step": "N2O* → N2O(g)", "rev-vdW-DF2": [0.56, 0.56, 10.4, 11.4, 12.1], "r²SCAN+rVV10": [0.74, 0.74, 8.5, 9.8, 10.7], "optB88-vdW": [0.59, 0.59, 10.2, 11.2, 11.9], "RPBE": [-0.26, 0.0, 13.0, 13.1, 13.1], "log10_prefactor": 16.4}, {"step": "N2O* → NO* + N*", "rev-vdW-DF2": [-1.36, 0.31, 9.9, 10.4, 10.8], "r²SCAN+rVV10": [-1.42, 0.38, 9.1, 9.8, 10.3], "optB88-vdW": [-1.24, 0.37, 9.2, 9.9, 10.4], "RPBE": [-1.17, 0.33, 9.7, 10.3, 10.7], "bonds_at_the_saddle": "N–N 1.82 Å", "log10_prefactor": 13.2}], "CO*": [{"step": "CO* → CO(g)", "values": "as above"}, {"step": "CO* → C* + O*", "rev-vdW-DF2": [1.25, 3.12, -20.5, -14.8, -10.8], "r²SCAN+rVV10": [1.18, 3.24, -21.8, -15.9, -11.8], "optB88-vdW": [1.36, 3.23, -21.7, -15.8, -11.7], "RPBE": [1.66, 3.49, -24.5, -18.1, -13.6], "bonds_at_the_saddle": "C–O 1.82 Å", "log10_prefactor": 12.6}]}, "the_precursor_alone": {"about": "One dose and purge of the precursor on the clean face at 400 °C, in rev-vdW-DF2's simulation.", "gases_given_off_less_taken_up_per_nm2": {"CO(g)": 460000, "IrH(CO)4(g)": -120000, "H2(g)": 58000}, "left_on_each_nm2": {}, "one_of_its_routes": "IrH(CO)4(g) → Ir(s) + 4 CO(g) + 1/2 H2(g)", "steps": [{"step": "IrH(CO)4(g) → IrH(CO)2* + 2 CO*", "values": "as above"}, {"step": "IrH(CO)2* → Ir(CO)2* + H*", "rev-vdW-DF2": [0.05, 0.18, 10.9, 11.2, 11.4], "r²SCAN+rVV10": [0.06, 0.18, 10.9, 11.1, 11.4], "optB88-vdW": [0.02, 0.2, 10.7, 11.0, 11.2], "RPBE": [0.03, 0.31, 9.5, 10.0, 10.4], "bonds_at_the_saddle": "Ir–H 2.36 Å", "log10_prefactor": 12.8}, {"step": "Ir(CO)2* → Ir(CO)* + CO*", "values": "as above"}, {"step": "Ir(CO)* → Ir* + CO*", "values": "as above"}, {"step": "CO* → CO(g)", "times": "4", "values": "as above"}, {"step": "2 H* → H2*", "times": "1/2", "values": "as above"}, {"step": "H2* → H2(g)", "times": "1/2", "values": "as above"}, {"step": "Ir* → Ir(s)", "values": "as above"}]}, "by_thermodynamics": {"about": "Each reactant's most favourable overall reaction by itself or with the film, whatever its rate, among the calculated solids and this network's gases, by rev-vdW-DF2's free energy at 300 °C.", "IrH(CO)4": {"reaction": "IrH(CO)4(g) → Ir(s) + 7/4 C(s) + 2 CO2(g) + 1/4 CH4(g)", "electronic energy, and free energy at 200, 300 and 400 °C with each gas at 1 bar, in eV": {"rev-vdW-DF2": [-2.73, -2.99, -3.06, -3.13], "r²SCAN+rVV10": [-2.81, -3.07, -3.14, -3.21], "optB88-vdW": [-2.6, -2.86, -2.94, -3.01], "RPBE": [-2.0, -2.26, -2.33, -2.4]}, "agreement": "The functionals agree on the sign at 300 °C, where they differ by up to 0.81 eV, or 28% of its mean size."}, "N2O": {"reaction": "1/2 Ir(s) + N2O(g) → 1/2 IrO2(s) + N2(g)", "electronic energy, and free energy at 200, 300 and 400 °C with each gas at 1 bar, in eV": {"rev-vdW-DF2": [-1.68, -1.61, -1.59, -1.57], "r²SCAN+rVV10": [-1.9, -1.83, -1.81, -1.79], "optB88-vdW": [-1.89, -1.82, -1.8, -1.78], "RPBE": [-1.3, -1.23, -1.21, -1.19]}, "agreement": "The functionals agree on the sign at 300 °C, where they differ by up to 0.60 eV, or 37% of its mean size."}}, "decomposition_in_the_gas": {"method": "Single points in Gaussian bases in our DFT code, on PBE0-D3(BJ) structures, for the single steps that a search with the learned potential OrbMol-v2 found likeliest. Saddles have transition-state theory's rates, and bonds that break without one a ceiling, from rejoining at every collision. The rates are for 10 Pa of the vapour in 100 Pa of N2, and are forward ones alone, so less is lost where the products rejoin. Surfaces, chains and routes of several steps aren't counted, and can be far faster. Against 5 measured rates of silanes' and aluminium alkyls' eliminations at high pressure, the rates were off by a mean factor of 18.1 in ωB97M-V, 19.8 in PBE0-D3(BJ) and 86.0 in r²SCAN-D4. As free-energy barriers, in ωB97M-V, 8 differences between them of over 0.2 eV (0.68 on average) were 29% off, and 100% had the right sign. So ωB97M-V missed our pass mark (tenfold, with differences under 50% off and 85% right in sign). No transition metal's rate was checked, nor the slowing at low pressure. These rates aren't in the simulation.", "IrH(CO)4": {"fastest_at_400_°C": "IrH(CO)4 → IrH(CO)3 + CO", "log10 of a ceiling on the calculated channels' forward rate per second at 200, 300 and 400 °C": {"ωB97M-V": [4.3, 5.4, 6.0], "PBE0-D3(BJ)": [3.1, 4.5, 5.4], "r²SCAN-D4": [2.6, 4.2, 5.2], "ωB97M(2)": [3.8, 5.0, 5.8], "CCSD(T)": [4.7, 5.6, 6.1]}}, "N2O": {"fastest_at_400_°C": "N2O → N2 + O", "doubts": ["Some of these results are doubtful; see the notes after them."], "log10 of a ceiling on the calculated channels' forward rate per second at 200, 300 and 400 °C": {"ωB97M-V": [-8.2, -5.2, -3.2], "PBE0-D3(BJ)": [-12.3, -8.5, -5.9], "r²SCAN-D4": [-14.2, -10.2, -7.3], "ωB97M(2)": [-8.5, -5.5, -3.4], "CCSD(T)": [-7.4, -4.6, -2.6]}, "notes_on_the_results": {"doubts": ["The fastest channel, N2O → N2 + O, needs a change of spin, so its real rate may be lower by many powers of ten."]}}}}, "simulated_growth": {"about": "Simulated every 25 °C. Growth is the metal's atoms a nm² in the last cycle, and counts from 0.15. It's unlimited, as in chemical vapour deposition, if it's over 30 or if a dose of the precursor by itself still deposits over a quarter as much after 200 to 1,900 s of it, on the shared steps, which lack any traps or routes that this cycle's add. That deposit may then still be changing, by tenfold or more. What one reactant deposits otherwise is named at about that share, and etching is a net loss of the metal. Such rates assume an endless supply of gas. Self-limited growth needn't be saturated, since the cycle may clear the residues that stop a reactant by itself. A window is where growth is self-limited, the metal's share of the deposit is within 9 at.% of the film's, the precursor doesn't go on depositing with its residues, and no foreign solid is named. One is named only if it's favoured at the end of every dose (in unlimited growth, of the precursor's), among the elements and the incomplete set of compounds, nearly all binary, that were calculated. The face also has to hold over one atom a nm² of each of its foreign elements, even if only in whole ligands, so a solid may be favoured within a window too. Of several, the one that gains most for each of its atoms is named, though another may be more stable. All four functionals put every checked deposition from a halide, a carbonyl or RuO4 too far uphill, by about half of its enthalpy's mean size, so a lack of growth, or etching, may be false even where they agree.", "doubt": "The precursor's carbon has no sink in the model's main runs, so any that stays shuts the face, and limits the growth by assumption. A lack of deposition by the precursor alone, or a window's upper end, is therefore no sign that it's stable. In the other limit, if its carbon can also become graphite with no barrier, which may be too easy, the precursor alone first goes on depositing at 75 °C in rev-vdW-DF2. Only bare C atoms and chains become graphite, so any other fragments can jam the face, and delay that by over 100 K. IrO3 leaves as fast as its vapour pressure in the model allows at 325 to 400 °C in rev-vdW-DF2; 500 to 625 °C in r²SCAN+rVV10; 325 to 475 °C in optB88-vdW. That rate is an upper bound, and the pressure can be several powers of ten off, so any etching, onset or end of growth there is unsure. Whether rev-vdW-DF2 has a window rests on which adsorbates are assumed to crowd each other.", "rev-vdW-DF2": {"outcomes": {"50 to 75 °C": "self-limited growth", "100 to 650 °C": "unlimited growth"}, "°C": [100, 150, 200, 250, 300, 350, 400], "Ir in a cycle": [6.0, 90, 1800, 20000, 120000, 120000, 120000], "Ir from the precursor alone, with no sink for its carbon": [3.6, 88, 1800, 20000, 120000, 120000, 120000], "Ir from the precursor alone, if its residues can form solids, and its carbon graphite, with no barrier": [3.6, 88, 1800, 20000, 120000, 120000, 120000], "C left in broken ligands by its first dose": [0, 0, 0, 0, 0, 0, 0]}, "r²SCAN+rVV10": {"outcomes": {"50 to 75 °C": "self-limited growth", "100 to 650 °C": "unlimited growth"}, "°C": [100, 150, 200, 250, 300, 350, 400], "Ir in a cycle": [4.2, 17, 310, 4200, 34000, 120000, 120000], "Ir from the precursor alone, with no sink for its carbon": [1.9, 15, 310, 4200, 34000, 120000, 120000], "Ir from the precursor alone, if its residues can form solids, and its carbon graphite, with no barrier": [1.9, 15, 310, 4200, 34000, 120000, 120000], "C left in broken ligands by its first dose": [0, 0, 0, 0, 0, 0, 0]}, "optB88-vdW": {"outcomes": {"50 °C": "self-limited growth", "75 to 650 °C": "unlimited growth"}, "°C": [100, 150, 200, 250, 300, 350, 400], "Ir in a cycle": [7.9, 170, 3100, 32000, 130000, 120000, 120000], "Ir from the precursor alone, with no sink for its carbon": [6.0, 160, 3100, 32000, 130000, 120000, 120000], "Ir from the precursor alone, if its residues can form solids, and its carbon graphite, with no barrier": [6.0, 160, 3100, 32000, 130000, 120000, 120000], "C left in broken ligands by its first dose": [0, 0, 0, 0, 0, 0, 0]}, "RPBE": {"outcomes": {"50 °C": "no growth of Ir", "75 to 650 °C": "unlimited growth"}, "°C": [100, 150, 200, 250, 300, 350, 400], "Ir in a cycle": [5.0, 110, 2100, 23000, 120000, 120000, 120000], "Ir from the precursor alone, with no sink for its carbon": [3.5, 110, 2100, 23000, 120000, 120000, 120000], "Ir from the precursor alone, if its residues can form solids, and its carbon graphite, with no barrier": [3.5, 110, 2100, 23000, 120000, 120000, 120000], "C left in broken ligands by its first dose": [0, 0, 0, 0, 0, 0, 0], "at_50_°C_where_the_cycles_give_no_growth": {"left_on_each_nm2": {"Ir(CO)2*": 3.7, "O*": 3.0, "H*": 0.08, "CO*": 0.053}, "most_limiting_step": "Ir(CO)* → Ir* + CO*, in the dose and purge of IrH(CO)4. Its barrier on the bare face is 0.73 eV. Made ten times faster both ways, it raises the growth a few cycles later from 0.058 to 0.18, the most of 8 tried that pile up no residue. Over the last 20 of 200 more cycles the mean growth is 0.18 with that haste, and 0.058 without. It makes a bare adatom, which real growth may not need."}}, "rev-vdW-DF2, if every adsorbate crowds every other": {"50 °C": "no growth of Ir", "75 to 650 °C": "unlimited growth"}}, "one_simulated_cycle": {"about": "Cycle 100 of rev-vdW-DF2's simulation at 75 °C, on each nm². Only the largest amounts are given.", "doses": [{"dose": "IrH(CO)4", "gases_given_off_less_taken_up": {"CO2(g)": 5.6, "IrH(CO)4(g)": -3.9, "CO(g)": 1.7, "H2(g)": 1.6}, "left_after_its_purge": {"CO*": 3.2, "O*": 2.1, "Ir(CO)3*": 2.0, "H*": 0.68, "Ir(CO)2*": 0.067}}, {"dose": "N2O", "gases_given_off_less_taken_up": {"N2O(g)": -14, "N2(g)": 14, "CO2(g)": 8.1, "H2O(g)": 0.3, "H2(g)": 0.04}, "left_after_its_purge": {"O*": 7.7, "CO*": 1.1}}]}, "simulated_window_up_to_400_°C": {"rev-vdW-DF2": "50 to 75 °C", "r²SCAN+rVV10": "50 to 75 °C", "optB88-vdW": "50 °C", "RPBE": "none", "agreement": "The functionals disagree on whether there is one.", "rev-vdW-DF2, if every adsorbate crowds every other": "none", "rev-vdW-DF2, if the steps whose tops weren't found have no barrier": "50 to 75 °C", "what the precursor's own deposition leaves of each window if its carbon can also become graphite with no barrier": {"rev-vdW-DF2": "50 to 75 °C", "r²SCAN+rVV10": "50 to 75 °C", "optB88-vdW": "50 °C"}, "solids_within_a_cycle": "At 75 °C rev-vdW-DF2 favours solid IrO2 after N2O, by 0.06 eV an atom. The model keeps such atoms on top, for another dose to remove, so a real film may be less pure, or that solid."}}